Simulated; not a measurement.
{"formula": "K4OBr2", "space_group": "I4/mmm", "property": "relaxed structure and formation energy", "method": {"name": "r²SCAN+rVV10", "program": "dft", "known_error": "On compounds with a large volume per atom in our tests, it missed measured formation enthalpies by 0.06 eV per atom and volumes by 1.7% on average. Its competing phases and elements may have used one too. Put on one zero, their energies agreed within 0.13 meV per atom in nine of ten, but about one magnetic run in fifty ended in another state."}, "notes": ["A learned potential took the relaxation's first steps, and DFT finished it. No distortion of lower symmetry was looked for, except any that an order of spins or orbitals brings, so the crystal may be unstable against one.", "The hull is built from a list of measured and predicted phases of these elements, in the same method. Most of those were relaxed by a learned potential and then loosely by DFT, which in a few left the potential's cell as it was.", "A label such as K1 counts that element's sites, in the structure's order.", "The formation energy is relative to bcc K, O₂ molecules and solid Br₂.", "Our list of phases has no other structure of this formula, so none was compared.", "The gap in r²SCAN+rVV10 is typically 20 to 30% too narrow, by our tests."], "values": {"formation_energy_eV_per_atom": -1.656, "energy_above_hull_meV_per_atom": 2, "cohesive_energy_eV_per_atom": 3.01, "band_gap_eV": 1.31, "gap_is_direct": true, "least_direct_gap_eV": 1.31, "density_g_per_cm3": 2.6, "volume_Å3_per_atom": 30.35, "magnetic_order": "none", "dimensions_of_bonding": 3, "is_polar": false, "nearest_neighbours_Å": {"K–O": 2.54, "K–Br": 3.29}, "neighbours": {"K1": "2 O at 2.55 Å (180° apart) and 4 Br at 3.47 Å [KO₂Br₄ octahedron, angles 86 to 94°]", "K2": "1 O at 2.54 Å, 5 Br (1 at 3.29 and 4 at 3.61 Å) and 4 K at 3.60 Å [KOBr₅ octahedron, uneven bonds]", "O": "6 K (2 at 2.54 and 4 at 2.55 Å)", "Br": "9 K (1 at 3.29, 4 at 3.47 and 4 at 3.61 Å)"}, "lowest_mixture_of_other_formulas": [{"formula": "K6OBr4", "space_group": "R-3c", "share_of_atoms": 0.786, "formation_energy_eV_per_atom": -1.779, "structure_is_by_analogy": true}, {"formula": "K2O", "space_group": "Fm-3m", "share_of_atoms": 0.214, "formation_energy_eV_per_atom": -1.214, "structure_is_from": "the Materials Project"}], "energy_above_that_mixture_meV_per_atom": 2}, "measured": ["Measured at an unlisted temperature: a = 5.145 Å and c = 16.527 Å (Hippler et al., Acta Crystallographica C, 1990; COD 9007797). The relaxed volume is 2.9% smaller. In the measured cell, the relaxed fractional coordinates put every atom within 0.04 Å of its measured place.", "Measured: volume 31.25 Å³/atom (diffraction)."], "structure": {"cell": {"a": 5.092, "c": 16.386}, "sites": [["K", "4c", 0, 0.5, 0], ["K", "4e", 0, 0, 0.1551], ["O", "2a", 0, 0, 0], ["Br", "4e", 0, 0, 0.356]], "relaxed_in": "r²SCAN+rVV10", "before_relaxation": {"source": "a measured one from the Crystallography Open Database", "space_group": "I4/mmm", "cell": {"a": 5.145, "c": 16.527}, "sites": [["K", "4c", 0, 0.5, 0], ["K", "4e", 0, 0, 0.1553], ["O", "2a", 0, 0, 0], ["Br", "4e", 0, 0, 0.3539]]}}, "notes_on_the_results": {"notes": ["The relaxed crystal is itself among the listed phases, one from the Materials Project, and the Materials Project or the COD lists a sample in its space group.", "No moments survive from a start with parallel spins.", "The band gap is direct, at Γ."]}, "run_times": {"relaxation_and_ground_state": ["r²SCAN+rVV10 single point, 2 runs (7 atoms): 6 s (200 k-points) and 8 s (75 k-points, spin-polarised) on 4 vCPUs (AMD EPYC).", "r²SCAN+rVV10 relaxation (7 atoms, 75 k-points, 5 steps): 10 s on 4 vCPUs (AMD EPYC).", "r²SCAN+rVV10 single point with band energies, 2 runs (7 atoms, 75 k-points): 7 s (bands at 4 k-points) and 10 s (bands at 49 k-points) on 4 vCPUs (AMD EPYC).", "Together these used 2.7 vCPU-minutes."]}}